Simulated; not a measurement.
{"formula": "ZnFeO(PO4)", "space_group": "Cc", "property": "altermagnetism and spin splitting", "method": {"name": "r²SCAN+U (U = 2.5 eV on Fe)", "program": "dft", "known_error": "Its classing of a given order agreed with a second analysis for all 137 antiferromagnets in our tests, so it is as sure as the calculated order and structure."}, "notes": ["The remaining notes are on the crystal's structure and ground state.", "In our tests on oxides, the gap in r²SCAN with a U missed measured ones by 0.5 eV on average, and was about as often too wide as too narrow.", "r²SCAN+U can choose the wrong magnetic order, or give one to a crystal that really has none."], "values": {"is_altermagnet": false, "largest_spin_moment_within_a_sphere_μB": 3.92, "best_other_order_less_best_altermagnet_meV_per_magnetic_atom": -1.7}, "structure": {"cell": {"a": 7.364, "b": 8.032, "c": 7.07, "beta": 117.69}, "sites": [["Zn", "4a", 0, 0.188, 0], ["Fe", "4a", 0.002, 0.495, 0.2713], ["P", "4a", 0.0026, 0.1402, 0.5211], ["O", "4a", 0.0026, 0.4178, 0.0199], ["O", "4a", 0.0228, 0.2494, 0.355], ["O", "4a", 0.1828, 0.0135, 0.6231], ["O", "4a", 0.3208, 0.4847, 0.9152], ["O", "4a", 0.4831, 0.2532, 0.1912]], "relaxed_in": "r²SCAN+U (U = 2.5 eV on Fe)", "starting_structure": "a calculated one from the Alexandria database"}, "ground_state": {"method": "r²SCAN+U", "program": "dft", "energy_above_hull_meV_per_atom": 38, "magnetic_order": "antiferromagnetic"}, "notes_on_the_results": {"notes": ["In the calculated order, spins are opposed in all of the Fe–Fe pairs at 3.54 Å. The real crystal's pattern can be another.", "It isn't an altermagnet, since a translation takes one spin's atoms to the other's, which makes the two spins' bands the same at every k-point. Of the orders that were searched, the best altermagnet lies 1.7 meV per Fe higher. That compares the best order of each sort on the structure and k-points of the search's rougher runs, and so leaves out what each gains by relaxing. The two oppose about the same shares of the near pairs of spins, so a list of orders by those shares may show them as one."]}}